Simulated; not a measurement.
{"material": "amorphous Zr₀.₉Ta₀.₁O₂.₀₅ on GaN", "family": "amorphous insulators on GaN and silicon carbide", "design": {"channel": "GaN", "host": "Zr", "guest": "Ta", "share": 0.1, "nitrogen": 0}, "what": "one cell of amorphous Zr₀.₉Ta₀.₁O₂.₀₅", "formula": "Ta4Zr31O72", "method": "Quenched from the melt with the learned potential PET-MAD, which also gave the vibrations, and relaxed with its cell in r²SCAN (our DFT code). The gap with vibrations is from one snapshot, so its difference from the gap at rest is noisy. A gap is at Γ. It passes over one filled level for every 20 anions, and up to as many empty ones that are spread over fewer than ten atoms. The optical permittivity is from r²SCAN in VASP.", "check_against_measurements": {"summary": "Barriers for holes were compared with 18 photoemission values from three groups, mostly of simple oxides on GaN. A change of insulator within one group's values was 0.63 eV off, against 1.03 eV for predicting no change, but among the metal oxides alone it was hardly better than predicting no change. Barriers for electrons failed the same check (1.6 eV off, no better than no change), and oxynitrides, the interface's own dipole and the other properties are unchecked.", "properties": {"barrier for holes": {"bar": "missed, with an error in a change of 0.63 eV, where 0.5 was allowed and predicting no change gives 1.03", "least_change_taken_as_resolved": "0.65 eV"}}, "failed": {"barrier for electrons": "an error in a change of 1.63 eV, against a bar of 0.50 and 1.60 for predicting no change"}}, "known_limit": "Against 12 measured cases on GaN and SiC, ten of this method's conduction edges were within about 0.8 eV, as often high as low. MgO's was about 3 eV too low, and that of an oxide of Al and Ti 1.5 eV too high. So a change in the barrier for electrons between insulators was no better than predicting none.", "caveats": ["By our own rule, a cell is partly crystallised if its cations' strongest Bragg peak is over half a perfect crystal's. Glassy ones have 0.15 to 0.4 of it, and some lie between.", "The hybrid's gaps of these glasses can miss those of real films by about 2 eV either way. Silica's is 9.9 eV against a measured 8.9 (Afanas'ev and Stesmans, 2000), and MgO's barriers on GaN are 2.3 eV for holes and 0.1 for electrons, against a measured 1.2 and 2.8 (Supardan and colleagues, 2019)."], "quench_ps": 14.1, "partly_crystallised": false, "density_g_cm3": 5.627, "optical_permittivity_zz": 4.576, "gap_ev": {"r2scan": 4.307, "hse06": 5.395, "dielectric_dependent_pbe0": 5.865, "dielectric_dependent_pbe0_with_vibrations": 5.547}, "cations": {"Ta": {"anions_around": 5.5, "median_bond_angstrom": 1.971}, "Zr": {"anions_around": 6.839, "median_bond_angstrom": 2.139}}, "largest_force_left_ev_angstrom": 0.057, "structure_from_learned_potential": {"lattice_angstrom": [[11.208, 0.0, 0.0], [0.0, 11.208, 0.0], [0.0, 0.0, 11.208]], "sites_fractional": [["Zr", 0.1548, 0.8527, 0.7977], ["Ta", 0.0909, 0.573, 0.3554], ["Zr", 0.9138, 0.0456, 0.412], ["O", 0.2511, 0.1585, 0.444], ["Zr", 0.4262, 0.6627, 0.7983], ["O", 0.5028, 0.7774, 0.9232], ["Zr", 0.4354, 0.5442, 0.1108], ["O", 0.3041, 0.543, 0.7031], ["O", 0.5595, 0.5605, 0.725], ["O", 0.9512, 0.9108, 0.5321], ["O", 0.6604, 0.2001, 0.6448], ["Zr", 0.5495, 0.3951, 0.8638], ["O", 0.4589, 0.2138, 0.5], ["O", 0.1897, 0.2531, 0.2407], ["O", 0.2695, 0.9732, 0.8918], ["O", 0.2615, 0.1874, 0.7124], ["O", 0.313, 0.9304, 0.426], ["O", 0.9727, 0.4561, 0.3455], ["Ta", 0.268, 0.36, 0.7246], ["Zr", 0.0472, 0.5887, 0.701], ["Ta", 0.7241, 0.3865, 0.1421], ["Zr", 0.5094, 0.1345, 0.1136], ["O", 0.4596, 0.6685, 0.4736], ["O", 0.3057, 0.3155, 0.8954], ["Zr", 0.586, 0.1022, 0.3973], ["O", 0.1246, 0.7534, 0.6454], ["O", 0.8897, 0.3936, 0.5891], ["Zr", 0.2613, 0.3269, 0.0807], ["Zr", 0.6846, 0.8215, 0.922], ["O", 0.3421, 0.9242, 0.1953], ["O", 0.8689, 0.8839, 0.9654], ["O", 0.094, 0.2946, 0.0186], ["O", 0.5137, 0.6229, 0.2546], ["O", 0.7567, 0.7118, 0.342], ["O", 0.7021, 0.3856, 0.7629], ["O", 0.6374, 0.8646, 0.714], ["Zr", 0.5372, 0.8175, 0.5631], ["O", 0.0105, 0.7196, 0.414], ["Zr", 0.621, 0.5931, 0.4003], ["Zr", 0.2444, 0.0578, 0.2852], ["O", 0.2794, 0.7362, 0.8958], ["O", 0.8243, 0.0619, 0.7139], ["O", 0.4011, 0.7847, 0.6692], ["O", 0.4522, 0.3461, 0.7176], ["Zr", 0.975, 0.3999, 0.9189], ["Zr", 0.336, 0.3107, 0.3765], ["O", 0.4541, 0.0711, 0.7424], ["O", 0.7403, 0.9819, 0.4247], ["O", 0.5461, 0.8424, 0.3628], ["O", 0.9193, 0.0931, 0.0431], ["Zr", 0.7008, 0.8695, 0.2551], ["O", 0.0269, 0.9776, 0.8309], ["O", 0.9006, 0.5033, 0.7947], ["O", 0.8831, 0.9216, 0.2495], ["O", 0.0922, 0.9917, 0.3759], ["O", 0.7298, 0.4591, 0.2914], ["O", 0.4626, 0.4431, 0.4484], ["O", 0.4072, 0.3796, 0.1879], ["O", 0.2725, 0.3676, 0.5542], ["O", 0.104, 0.0538, 0.1593], ["Zr", 0.3387, 0.069, 0.5796], ["O", 0.4436, 0.5269, 0.9278], ["O", 0.2589, 0.5075, 0.0598], ["Zr", 0.3867, 0.7756, 0.3047], ["Zr", 0.0104, 0.2095, 0.1537], ["Zr", 0.7463, 0.5657, 0.7046], ["O", 0.7023, 0.0138, 0.8939], ["O", 0.427, 0.1521, 0.2864], ["O", 0.6927, 0.4704, 0.5195], ["O", 0.3303, 0.158, 0.0679], ["O", 0.5237, 0.0011, 0.5445], ["O", 0.8936, 0.6533, 0.6232], ["Zr", 0.8328, 0.2517, 0.6851], ["Zr", 0.3125, 0.5567, 0.5155], ["Zr", 0.9857, 0.9235, 0.1005], ["O", 0.6225, 0.469, 0.0414], ["O", 0.1022, 0.6426, 0.2061], ["O", 0.6754, 0.2535, 0.42], ["O", 0.9066, 0.2092, 0.299], ["O", 0.871, 0.3437, 0.0742], ["O", 0.8937, 0.1854, 0.5215], ["O", 0.1233, 0.5507, 0.5356], ["O", 0.9073, 0.2249, 0.8485], ["O", 0.525, 0.2338, 0.9433], ["O", 0.0687, 0.6925, 0.8497], ["Zr", 0.1453, 0.6498, 0.026], ["Zr", 0.5673, 0.3438, 0.5699], ["Ta", 0.8815, 0.0441, 0.8754], ["Zr", 0.1449, 0.8551, 0.4933], ["O", 0.2436, 0.7089, 0.4076], ["O", 0.6715, 0.8036, 0.0986], ["O", 0.2079, 0.958, 0.6372], ["O", 0.1282, 0.8332, 0.0465], ["O", 0.4782, 0.0041, 0.9941], ["O", 0.2436, 0.4803, 0.3529], ["Zr", 0.3599, 0.8655, 0.0131], ["Zr", 0.359, 0.1331, 0.8799], ["O", 0.7368, 0.6768, 0.8431], ["O", 0.1134, 0.4171, 0.7786], ["Zr", 0.6305, 0.0391, 0.7266], ["O", 0.0127, 0.535, 0.0154], ["Zr", 0.8443, 0.3488, 0.424], ["Zr", 0.856, 0.7656, 0.4911], ["O", 0.6489, 0.2465, 0.1603], ["O", 0.6816, 0.7008, 0.5514], ["O", 0.614, 0.0302, 0.2264], ["O", 0.3485, 0.71, 0.1293]]}, "structure_after_r2scan": {"lattice_angstrom": [[11.236, 0.285, 0.203], [0.285, 11.112, -0.017], [0.203, -0.017, 11.128]], "sites_fractional": [["Zr", 0.1681, 0.8531, 0.7821], ["Ta", 0.0825, 0.5749, 0.3528], ["Zr", 0.9068, 0.0519, 0.4131], ["O", 0.2468, 0.165, 0.4329], ["Zr", 0.4283, 0.6371, 0.8008], ["O", 0.4945, 0.7371, 0.9468], ["Zr", 0.4342, 0.5442, 0.1059], ["O", 0.3035, 0.5471, 0.6986], ["O", 0.5731, 0.5126, 0.7184], ["O", 0.953, 0.9199, 0.5327], ["O", 0.6509, 0.2443, 0.6984], ["Zr", 0.5748, 0.376, 0.8538], ["O", 0.4561, 0.2199, 0.4919], ["O", 0.1899, 0.2606, 0.2345], ["O", 0.2683, 0.9693, 0.8862], ["O", 0.2501, 0.188, 0.707], ["O", 0.3012, 0.9284, 0.4019], ["O", 0.9661, 0.4596, 0.3551], ["Ta", 0.2664, 0.3618, 0.72], ["Zr", 0.0523, 0.5997, 0.7011], ["Ta", 0.7119, 0.3677, 0.1484], ["Zr", 0.5138, 0.104, 0.1017], ["O", 0.4511, 0.6818, 0.4887], ["O", 0.2932, 0.3061, 0.8918], ["Zr", 0.5834, 0.1038, 0.3895], ["O", 0.145, 0.7512, 0.6313], ["O", 0.8691, 0.403, 0.6068], ["Zr", 0.2608, 0.3316, 0.0724], ["Zr", 0.6533, 0.8188, 0.9221], ["O", 0.3693, 0.9342, 0.1804], ["O", 0.9096, 0.8859, 0.985], ["O", 0.0886, 0.3172, 0.0236], ["O", 0.5119, 0.6106, 0.2544], ["O", 0.7713, 0.7016, 0.3458], ["O", 0.7565, 0.3888, 0.8331], ["O", 0.6256, 0.8973, 0.7324], ["Zr", 0.5388, 0.831, 0.5822], ["O", 0.0113, 0.7304, 0.4126], ["Zr", 0.6172, 0.6092, 0.3976], ["Zr", 0.2503, 0.0642, 0.2721], ["O", 0.2807, 0.7209, 0.8942], ["O", 0.8062, 0.069, 0.7382], ["O", 0.4153, 0.7859, 0.7003], ["O", 0.442, 0.3391, 0.7198], ["Zr", 0.9537, 0.4095, 0.9152], ["Zr", 0.3333, 0.316, 0.3666], ["O", 0.4517, 0.0755, 0.7233], ["O", 0.737, 0.9792, 0.4304], ["O", 0.5642, 0.8106, 0.359], ["O", 0.9312, 0.0979, 0.0506], ["Zr", 0.7143, 0.8554, 0.2485], ["O", 0.0284, 0.9715, 0.8066], ["O", 0.9088, 0.5371, 0.7948], ["O", 0.8841, 0.92, 0.2576], ["O", 0.0838, 0.9995, 0.357], ["O", 0.7201, 0.4483, 0.2935], ["O", 0.4549, 0.4525, 0.4449], ["O", 0.4007, 0.3824, 0.1838], ["O", 0.27, 0.3715, 0.5494], ["O", 0.1227, 0.0671, 0.1428], ["Zr", 0.331, 0.0786, 0.5684], ["O", 0.446, 0.4964, 0.9221], ["O", 0.2563, 0.5137, 0.0534], ["Zr", 0.3926, 0.78, 0.3054], ["Zr", 0.013, 0.2226, 0.1539], ["Zr", 0.7586, 0.5603, 0.6961], ["O", 0.7185, 0.0038, 0.9317], ["O", 0.4281, 0.1508, 0.2769], ["O", 0.6877, 0.4774, 0.5154], ["O", 0.3428, 0.1546, 0.0587], ["O", 0.4978, 0.995, 0.5093], ["O", 0.8966, 0.6629, 0.6169], ["Zr", 0.8374, 0.249, 0.7019], ["Zr", 0.3045, 0.5653, 0.5086], ["Zr", 0.0065, 0.9304, 0.1198], ["O", 0.617, 0.4552, 0.0461], ["O", 0.0825, 0.6424, 0.2007], ["O", 0.6758, 0.2478, 0.4423], ["O", 0.8991, 0.2154, 0.3006], ["O", 0.8634, 0.3409, 0.0768], ["O", 0.8948, 0.192, 0.5301], ["O", 0.1168, 0.5517, 0.531], ["O", 0.9348, 0.2156, 0.8469], ["O", 0.5383, 0.2001, 0.9195], ["O", 0.0707, 0.7109, 0.845], ["Zr", 0.1331, 0.6496, 0.0204], ["Zr", 0.5555, 0.3524, 0.5635], ["Ta", 0.8938, 0.0364, 0.8905], ["Zr", 0.1393, 0.8601, 0.4799], ["O", 0.2414, 0.7088, 0.3942], ["O", 0.687, 0.7874, 0.0932], ["O", 0.2118, 0.9597, 0.6214], ["O", 0.1523, 0.8335, 0.0603], ["O", 0.4915, 0.9744, 0.9647], ["O", 0.2373, 0.4831, 0.3451], ["Zr", 0.3504, 0.8524, 0.0118], ["Zr", 0.3494, 0.1265, 0.8664], ["O", 0.7078, 0.6803, 0.8251], ["O", 0.1111, 0.4274, 0.7782], ["Zr", 0.6232, 0.07, 0.786], ["O", 0.9987, 0.544, 0.0083], ["Zr", 0.8367, 0.3562, 0.4336], ["Zr", 0.8511, 0.7787, 0.4926], ["O", 0.6365, 0.226, 0.1622], ["O", 0.6804, 0.7115, 0.5619], ["O", 0.6121, 0.0096, 0.2256], ["O", 0.3461, 0.71, 0.1413]]}, "run_times": ["r²SCAN and HSE06 on the channel's crystal in our DFT code (4 atoms): 11 s on 16 vCPUs (Intel Xeon).", "melt, quench and vibrations of the glass with PET-MAD, 6 runs (107 atoms): 2,308 to 2,404 s each on 4 vCPUs (AMD EPYC).", "r²SCAN relaxation of the glass in our DFT code, 6 runs (107 atoms): 113 to 614 s each on 16 vCPUs (AMD EPYC, Intel Xeon).", "levels of the glass in our DFT code, once with HSE06 and twice with dielectric-dependent PBE0, 6 runs (107 atoms): 336 to 632 s each on 16 vCPUs (AMD EPYC, Intel Xeon).", "melt and quench of the insulator on the channel with PET-MAD, 10 runs (284 atoms): 1,248 to 1,558 s each on 16 vCPUs (AMD EPYC, Intel Xeon).", "r²SCAN relaxation of the stack in our DFT code, 10 runs (374 atoms): 373 to 942 s each on 16 vCPUs (AMD EPYC, Intel Xeon)."]}